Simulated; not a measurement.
{"formula": "Ba2CoUO6", "space_group": "Fm-3m", "property": "infrared spectrum", "method": {"name": "r²SCAN+U (U = 2.3 eV on Co and 1 eV on uranium), from the harmonic vibrations at Γ and the Born charges, with those charges from Berry phases, and with the electronic permittivity in HSE06", "program": "dft", "known_error": "In our tests of r²SCAN on 200 measured infrared and Raman lines of 41 crystals, half of the frequencies were within 1.6% and nine in ten within 7%, soft ones worst, but no intensity was compared with a measurement; none of those tests was on a magnet."}, "notes": ["In our tests HSE06's electronic permittivity was 5% below the measured one in MnO, and 7 to 25% below PBEsol+U's in four oxides.", "By symmetry, the optical modes are A1g + Eg + 2T2g, seen in Raman spectra alone; 4T1u, seen in infrared spectra alone; and T1g + T2u, seen in neither.", "Only a few kinds of bond are examined in naming a mode's motion, so it may also stretch others.", "The magnetic order has less symmetry than the atoms, and the modes are averaged over its domains, so any splitting that it causes is left out.", "The lines are at their harmonic, transverse frequencies, and a negative one is imaginary. Stability away from Γ wasn't calculated. Intensities are areas, averaged over directions and for a mole of the formula as it's written. A relative one has the largest as 100, and is null where symmetry forbids the line. Only the main shares of the kinetic energy are given.", "The values leave out spin–orbit coupling.", "The remaining notes are on the crystal's structure and ground state.", "In our tests on oxides, the gap in r²SCAN with a U missed measured ones by 0.5 eV on average, and was about as often too wide as too narrow.", "With spin–orbit coupling a gap in r²SCAN+U is usually too narrow, so it needn't be nearer the real one than the gap without.", "r²SCAN+U can choose the wrong magnetic order, or give one to a crystal that really has none."], "caution": "Some of these results are doubtful; see the notes after them.", "values": {"infrared_active_lines": 4, "strongest_line_cm-1": 550, "its_intensity_km_per_mol": 4533, "total_intensity_km_per_mol": 8028, "highest_polar_longitudinal_frequency_cm-1": 675, "lines": [{"frequency_cm-1": -16, "symmetry": "T1g", "relative_intensity": null, "raman_active": false, "kinetic_energy": "O 100%"}, {"frequency_cm-1": 100, "symmetry": "T2g", "relative_intensity": null, "raman_active": true, "kinetic_energy": "Ba 99%"}, {"frequency_cm-1": 105, "symmetry": "T1u", "relative_intensity": 16, "raman_active": false, "kinetic_energy": "Ba 58%, U 23%"}, {"frequency_cm-1": 215, "symmetry": "T1u", "relative_intensity": 10, "raman_active": false, "kinetic_energy": "Co 84%", "motion": "stretches Co–O"}, {"frequency_cm-1": 233, "symmetry": "T2u", "relative_intensity": null, "raman_active": false, "kinetic_energy": "O 100%"}, {"frequency_cm-1": 274, "symmetry": "T1u", "relative_intensity": 51, "raman_active": false, "kinetic_energy": "O 78%, U 20%"}, {"frequency_cm-1": 337, "symmetry": "T2g", "relative_intensity": null, "raman_active": true, "kinetic_energy": "O 99%"}, {"frequency_cm-1": 365, "symmetry": "Eg", "relative_intensity": null, "raman_active": true, "kinetic_energy": "O 100%", "motion": "stretches U–O and Co–O"}, {"frequency_cm-1": 550, "symmetry": "T1u", "relative_intensity": 100, "raman_active": false, "kinetic_energy": "O 92%", "motion": "stretches U–O and Co–O"}, {"frequency_cm-1": 734, "symmetry": "A1g", "relative_intensity": null, "raman_active": true, "kinetic_energy": "O 100%", "motion": "stretches U–O and Co–O"}]}, "structure": {"cell": {"a": 8.395}, "sites": [["Ba", "8c", 0.25, 0.25, 0.25], ["Co", "4a", 0, 0, 0], ["U", "4b", 0.5, 0.5, 0.5], ["O", "24e", 0.252, 0, 0]], "relaxed_in": "r²SCAN+U (U = 2.3 eV on Co and 1 eV on uranium)", "starting_structure": "a calculated one from the Materials Project"}, "ground_state": {"method": "r²SCAN+U", "program": "dft", "energy_above_hull_meV_per_atom": 0, "magnetic_order": "antiferromagnetic"}, "notes_on_the_results": {"notes": ["The Born charges, as means over directions and each element's atoms, are 2.76 for Ba, 2.79 for Co, 5.50 for U and −2.30 for O. A line's dipole needn't follow from the mean Born charges, since their principal values run from −3.74 to −1.59 for O. A flat surface's strongest phonon polariton, at which the permittivity is −1, lies at 650 cm⁻¹.", "The lowest vibration at Γ, at 16i cm⁻¹, is too near zero to tell whether the crystal would distort."]}, "run_times": {"this_property": ["r²SCAN+U finite-difference Γ-point phonons with their ground state (20 atoms, 60 k-points, spin-polarised): 25 min on 16 vCPUs (AMD EPYC).", "r²SCAN+U single point with Berry-phase polarisation, 19 runs (20 atoms, 100 k-points, spin-polarised): 76 s to 5.0 min each on 16 vCPUs, summing to 46 min.", "HSE06 single point (20 atoms, 18 k-points, spin-polarised): 3.0 min on 16 vCPUs (AMD EPYC).", "HSE06 DFPT permittivity and Born charges with their ground state (20 atoms, 18 k-points, spin-polarised): 13 min on 32 vCPUs (Intel Xeon).", "Together these used 27 vCPU-hours."]}}